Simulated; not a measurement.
{"formula": "LiHfF5", "space_group": "C2/c", "property": "Bader charges", "method": {"name": "r²SCAN, with Bader's analysis of the density", "program": "our DFT code", "known_error": "In our tests on over 100 crystals, our DFT code's and VASP's mean charges of an element differed by 0.01 e in the median, and by about 0.3 e at most, in perchlorates, where our DFT code's match a calculation with all the electrons."}, "notes": ["A Bader charge is not an oxidation state: in a salt it's usually smaller, and in an alloy it also counts how the atoms share the space.", "Our own script averages the atoms' charges, and gives any maximum of the density on a bond between two like atoms of a non-metal or metalloid to those atoms.", "The values leave out spin–orbit coupling.", "The remaining notes are on the crystal's structure and ground state.", "The gap of a halide in r²SCAN is typically 25 to 35% too narrow, by our tests."], "caution": "The crystal's structure or ground state is in some doubt; see the notes after the results.", "values": {"mean_charges_e": {"Li": 0.92, "Hf": 2.93, "F": -0.77}, "mean_basin_volumes_Å3": {"Li": 3.1, "Hf": 9.8, "F": 17.9}}, "structure": {"cell": {"a": 8.366, "b": 7.142, "c": 7.998, "beta": 119.84}, "sites": [["Li", "4e", 0, 0.4287, 0.25], ["Hf", "4a", 0, 0, 0], ["F", "4e", 0, 0.9253, 0.25], ["F", "8f", 0.0318, 0.2632, 0.4465], ["F", "8f", 0.2301, 0.4639, 0.8517]], "relaxed_in": "r²SCAN", "starting_structure": "a calculated one from the Alexandria database"}, "ground_state": {"method": "r²SCAN", "program": "our DFT code", "energy_above_hull_meV_per_atom": 61, "magnetic_order": "none"}, "notes_on_the_results": {"notes": ["The remaining notes are on the crystal's structure and ground state.", "Learned potentials relaxed some other structures of this formula and put them higher, and DFT didn't calculate them, so one may still be lower."]}, "run_times": {"this_property": ["Our DFT code, r²SCAN single point with Bader charges (14 atoms, 180 k-points): 30 s on 4 vCPUs (Intel Xeon)."]}}